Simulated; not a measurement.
{"formula": "BaAg2CrS4", "space_group": "I222", "property": "Bader charges", "method": {"name": "r²SCAN, with Bader's analysis of the density", "program": "our DFT code", "known_error": "In our tests on over 100 crystals, our DFT code's and VASP's mean charges of an element differed by 0.01 e in the median, and by about 0.3 e at most, in perchlorates, where our DFT code's match a calculation with all the electrons."}, "notes": ["A Bader charge is not an oxidation state: in a salt it's usually smaller, and in an alloy it also counts how the atoms share the space.", "Our own script averages the atoms' charges, and gives any maximum of the density on a bond between two like atoms of a non-metal or metalloid to those atoms.", "The remaining notes are on the crystal's structure and ground state.", "r²SCAN can choose the wrong magnetic order, or give one to a crystal that really has none."], "caution": "The crystal's structure or ground state is in some doubt; see the notes after the results.", "values": {"mean_charges_e": {"Ag": 0.39, "Ba": 1.53, "Cr": 1.39, "S": -0.93}, "mean_basin_volumes_Å3": {"Ag": 21.1, "Ba": 26.5, "Cr": 10.5, "S": 27.1}}, "structure": {"cell": {"a": 6.543, "b": 7.079, "c": 8.098}, "sites": [["Ag", "4i", 0, 0, 0.3138], ["Ba", "2b", 0.5, 0, 0], ["Cr", "2d", 0, 0.5, 0], ["S", "8k", 0.1844, 0.3134, 0.1577]], "relaxed_in": "r²SCAN", "starting_structure": "a calculated one from the Open Quantum Materials Database"}, "ground_state": {"method": "r²SCAN", "program": "our DFT code", "energy_above_hull_meV_per_atom": 73, "magnetic_order": "ferromagnetic", "kind_of_order_is_decided_in_this_method": false}, "notes_on_the_results": {"notes": ["The remaining notes are on the crystal's structure and ground state.", "The magnetic order is undecided, since the lowest states are too close to rank with confidence.", "Calculated moments can open a gap as narrow as this crystal's in one that is really a metal, as r²SCAN's do in TaSe₂, though a real gap may also be wider."]}, "run_times": {"this_property": ["Our DFT code, r²SCAN single point with Bader charges (8 atoms, 6×6×6 k-mesh, spin-polarised): 59 s on 4 vCPUs (AMD EPYC)."]}}